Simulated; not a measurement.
{"molecule": "CoMe(CO)3", "what": "How tricarbonyl(methyl)cobalt ionises, takes up an electron and breaks into ions, in the gas", "formula": "C4H3CoO3", "ligands": {"Me": "methyl", "CO": "carbonyl"}, "about": "Each species is calculated as one molecule in vacuum, in its lowest form found. Molecules are chosen to fill series, and some have never been made.", "series": ["The ions of MMe(CO)3, in the gas", "The ions of Co(CO)3X, in the gas", "The ions of CoMe(CO)ₙ, in the gas", "Ions by the loss of Me from MMe(CO)3, in the gas", "Ions by the loss of X from Co(CO)3X, in the gas", "Ions by the loss of Me from CoMe(CO)ₙ, in the gas", "Ions by the loss of CO from MMe(CO)3, in the gas", "Ions by the loss of CO from Co(CO)3X, in the gas", "Ions by the loss of CO from CoMe(CO)ₙ, in the gas"], "method": {"program": "PySCF 2.15.1, with density fitting. Our own code converges most of its orbitals, by direct minimisation, moves the atoms, and does some of its sums in a faster order.", "structures": "Relaxed in ωB97X-D3(BJ) and def2-TZVP (def2-SVP on C and H past 12 atoms), with core potentials beyond Kr, and with diffuse s and p functions for an anion. Differences of its forces gave the harmonic vibrations. Hirshfeld's charges and spins rest on spherical, spin-restricted Hartree–Fock atoms in their ground configurations, with fractional fillings.", "search": "A neutral's shapes, conformers and spins were searched with the learned potential OrbMol-v2, and then with DFT. Each ion was relaxed in its likely spins, first in def2-SVP, from the neutral's structure, from forms that the potential proposed and, with up to 8 atoms, from stretched and bent ones. It's the lowest form that any start reached, even if its bonds changed. Other isomers weren't searched for, and may lie lower.", "energies": "Differences of single points on those structures, with all electrons and scalar relativity (X2C), in x2c-TZVPPall with diffuse s, p and d functions (on H, x2c-TZVPall with a diffuse s). Each electronic state is the lowest found in ωB97X-D3(BJ), and the other methods start from it. Open shells are unrestricted, and so is a singlet where that was found to lower it. The main method is ωB97M-V, whose VV10 term is added after convergence, and B2GP-PLYP is a double hybrid. Each species has the spin that is lowest in ωB97M-V, unless all three other functionals put another lower. PBE0, and r²SCAN more so, tend to spread a hole or an extra electron too widely, which makes such ions too stable. An anion counts only if it holds its electron, in ωB97M-V and at its own structure, since the energy of one that doesn't depends on the basis.", "CCSD(T)": "On BHandHLYP's determinant of the same state, in x2c-QZVPPall with diffuse s to f functions (on H, x2c-TZVPPall with diffuse s and p). The empty orbitals are cut to the natural ones with fillings over about 10⁻⁴, and MP2 adds the rest. The valence is correlated, with the outer core of groups 1 to 12 and the filled d shell of groups 13 and 14. It isn't extrapolated to a complete basis.", "shared_terms": "Every method's value includes the same spin–orbit shift, from two-component X2C with Boettger's screening, in a split-valence basis, with 30% exact and 70% non-collinear Slater exchange, whose spin part is scaled where a transition metal's spin would otherwise change. In tests that scaling itself lowered a state by up to 0.14 eV (2% of an ionisation energy), and which states had it isn't recorded. The shift can also miss much of a degenerate level's lowering, which matters most in small radicals of heavy metals. Adiabatic values and thresholds are for 0 K, with the same unscaled zero-point energies. Vertical ones have none. An affinity is positive where the anion lies below the neutral.", "neutrals_whose_search_was_refined_in_PBE0-D3(BJ)_in_dft": ["CoMe(CO)3", "Co(CO)3", "CH3", "CO"]}, "checks_against_measurements": ["On 24 measured vertical ionisation energies of transition metals' compounds (d⁰ and d¹⁰ halides and oxides, metallocenes and two carbonyls), ωB97M-V is off by a mean of 0.22 eV (2.3%), which passes the limit of 5% that was set beforehand, as do its trends. It had no case like this one, so this counts as unchecked.", "On 23 measured adiabatic ionisation energies of transition metals' compounds (small oxides, carbonyls, Cp compounds and three monofluorides), ωB97M-V is off by a mean of 0.22 eV (2.9%), which passes the limit of 5% that was set beforehand, as do its trends. It had no case like this one, so this counts as unchecked.", "On 36 measured adiabatic electron affinities of transition metals' compounds (mostly oxides and carbonyls, with only two halides), ωB97M-V is off by a mean of 0.20 eV (9.8%), which passes the limit of 12% that was set beforehand, as do its trends. It had no case like this one, so this counts as unchecked.", "On 14 measured vertical detachment energies (two thirds of them of metal halides' closed-shell anions), ωB97M-V is off by a mean of 0.13 eV (2.7%), but that is too few to judge. It gave no value for 1 more. Its mean signed error is -2.0%, and its largest is 0.22 eV. Its differences between related molecules are 17% off, and 5 of the 5 that are clearly not zero have the right sign. The other methods' mean errors are PBE0-D3(BJ) 11.1% on 14, r²SCAN-D4 15.0% on 14, B2GP-PLYP-D3(BJ) 5.4% on 14, CCSD(T) 1.2% on 14.", "On 16 measured thresholds of dissociative ionisation (of halomethanes, three hydrides and three carbonyls), ωB97M-V is off by a mean of 0.25 eV (2.1%), which passes the limit of 3% that was set beforehand, as do its trends. It had no case like this one, so this counts as unchecked.", "Vertical affinities and the other thresholds have no check of their own."], "check_of_the_search": "120 of these molecules, of up to 25 atoms, were drawn at random and calculated again from other starts, with twice the search. Of 63 main-group ones, 59 kept their ionisation energies and adiabatic affinity within 0.05 eV (about 0.5% of an ionisation energy), and in 1 a value changed by over 0.2 eV or only one search found the ion. Of 57 with a transition metal, 54 kept their ionisation energies and adiabatic affinity within 0.05 eV (about 0.5% of an ionisation energy), and in none a value changed by over 0.2 eV or only one search found the ion.", "check_in_a_second_code": "Psi4 1.11 repeated ωB97M-V's single points for 56 small molecules drawn at random, from its own first guess and with no search for the electronic state. Of 99 adiabatic ionisation energies and affinities, 88 agree within 0.02 eV (about 0.2% of an ionisation energy, or 1% of an affinity), and 9 differ by over 0.1 eV. In 8 of those Psi4's total energies are the higher, as they would be if it stopped in a higher state. The median difference is 0.3 meV. ", "doubts": ["Some of these results are doubtful; see the notes after them."], "ionisation": {"vertical_ionisation_energy": {"eV": {"ωB97M-V": 7.48, "PBE0-D3(BJ)": 7.59, "r²SCAN-D4": 7.94, "B2GP-PLYP-D3(BJ)": 8.58, "CCSD(T)": 7.97}, "agreement": "They agree on its sign, and span 1.10 eV (15% of ωB97M-V's).", "of_which_eV": {"spin–orbit": 0.0}}, "adiabatic_ionisation_energy": {"eV": {"ωB97M-V": 7.05, "PBE0-D3(BJ)": 7.3, "r²SCAN-D4": 7.81, "B2GP-PLYP-D3(BJ)": 8.45, "CCSD(T)": 7.73}, "agreement": "They agree on its sign, and span 1.40 eV (20% of ωB97M-V's).", "of_which_eV": {"zero-point": 0.0, "spin–orbit": 0.0}}, "the_ion's_relaxation_from_the_neutral's_structure_in_ωB97M-V_eV": -0.43, "the_orbital_that_is_emptied_in_ωB97M-V": {"percent_on": {"Co 3d": 88, "Co 4s": 8}, "rms_radius_Å": 0.9, "without_that_electron_it_is_a": "doublet"}}, "attachment": {"vertical_electron_affinity": {"eV": {"ωB97M-V": 0.77, "PBE0-D3(BJ)": 0.96, "r²SCAN-D4": 1.05, "B2GP-PLYP-D3(BJ)": 0.15, "CCSD(T)": 0.75}, "agreement": "They agree on its sign, and span 0.90 eV (117% of ωB97M-V's).", "of_which_eV": {"spin–orbit": 0.0}}, "adiabatic_electron_affinity": {"eV": {"ωB97M-V": 1.47, "PBE0-D3(BJ)": 1.64, "r²SCAN-D4": 1.81, "B2GP-PLYP-D3(BJ)": 0.38, "CCSD(T)": 1.41}, "agreement": "They agree on its sign, and span 1.43 eV (97% of ωB97M-V's).", "of_which_eV": {"zero-point": 0.1, "spin–orbit": 0.0}}, "anion's_vertical_detachment_energy": {"eV": {"ωB97M-V": 2.12, "PBE0-D3(BJ)": 2.24, "r²SCAN-D4": 2.55, "B2GP-PLYP-D3(BJ)": 1.91, "CCSD(T)": 2.46}, "agreement": "They agree on its sign, and span 0.64 eV (30% of ωB97M-V's).", "of_which_eV": {"spin–orbit": 0.0}}, "the_ion's_relaxation_from_the_neutral's_structure_in_ωB97M-V_eV": -0.6, "the_extra_electron's_orbital_in_the_relaxed_anion_in_ωB97M-V": {"percent_on": {"Co 3d": 70, "C 2p": 13, "O 2p": 7, "C 2s": 4}, "rms_radius_Å": 1.4, "without_that_electron_it_is_a": "triplet"}}, "breaking": {"a_threshold_is": "The least energy that an electron has to bring, for two parts at rest in their lowest forms. An ion can appear later than that, since no barrier or rate of breaking is calculated, and attachment happens only at the molecule's resonances, which aren't calculated either. A negative threshold means that the step gives out energy. To break a bond into neutrals or an ion pair, an electron usually has to excite the molecule first, which can take several eV more than the energy given. Only the breaks that are listed were calculated, and another, such as one within a ligand or the loss of H2 or HX, may need less.", "breaks": [{"parts": [{"species": "Co(CO)3", "name": "tricarbonylcobalt", "spins": {"Co(CO)3": "doublet", "Co(CO)3⁺": "triplet", "Co(CO)3⁻": "singlet"}, "in_ωB97M-V_eV": {"adiabatic ionisation energy": 6.86, "adiabatic electron affinity": 1.27}}, {"species": "CH3", "name": "methyl radical", "spins": {"CH3": "doublet", "CH3⁺": "singlet", "CH3⁻": "singlet"}, "in_ωB97M-V_eV": {"adiabatic ionisation energy": 9.74, "adiabatic electron affinity": 0.05}}], "thresholds": [{"bond dissociation energy at 0 K": "CoMe(CO)3 → Co(CO)3 + CH3", "eV": {"ωB97M-V": 1.6, "PBE0-D3(BJ)": 1.56, "r²SCAN-D4": 1.68, "B2GP-PLYP-D3(BJ)": 2.89, "CCSD(T)": 2.14}, "agreement": "They agree on its sign, and span 1.33 eV (83% of ωB97M-V's).", "of_which_eV": {"zero-point": -0.22, "spin–orbit": 0.0}}, {"dissociative ionisation": "e⁻ + CoMe(CO)3 → Co(CO)3⁺ + CH3 + 2 e⁻", "eV": {"ωB97M-V": 8.46, "PBE0-D3(BJ)": 8.77, "r²SCAN-D4": 9.49, "B2GP-PLYP-D3(BJ)": 9.88, "CCSD(T)": 9.44}, "agreement": "They agree on its sign, and span 1.42 eV (17% of ωB97M-V's).", "of_which_eV": {"zero-point": -0.24, "spin–orbit": 0.0}, "dissociation_energy_of_CoMe(CO)3⁺_into_these_in_ωB97M-V_eV": 1.42}, {"dissociative ionisation": "e⁻ + CoMe(CO)3 → Co(CO)3 + CH3⁺ + 2 e⁻", "eV": {"ωB97M-V": 11.34, "PBE0-D3(BJ)": 11.55, "r²SCAN-D4": 11.83, "B2GP-PLYP-D3(BJ)": 12.67, "CCSD(T)": 11.95}, "agreement": "They agree on its sign, and span 1.33 eV (12% of ωB97M-V's).", "of_which_eV": {"zero-point": -0.17, "spin–orbit": 0.0}, "dissociation_energy_of_CoMe(CO)3⁺_into_these_in_ωB97M-V_eV": 4.29}, {"dissociative attachment": "e⁻ + CoMe(CO)3 → Co(CO)3⁻ + CH3", "eV": {"ωB97M-V": 0.33, "PBE0-D3(BJ)": 0.03, "r²SCAN-D4": -0.43, "B2GP-PLYP-D3(BJ)": -2.09, "CCSD(T)": -0.08}, "agreement": "They disagree on its sign, and span 2.42 eV (733% of ωB97M-V's).", "of_which_eV": {"zero-point": -0.22, "spin–orbit": 0.0}, "dissociation_energy_of_CoMe(CO)3⁻_into_these_in_ωB97M-V_eV": 1.8}, {"dissociative attachment": "e⁻ + CoMe(CO)3 → Co(CO)3 + CH3⁻", "eV": {"ωB97M-V": 1.55, "PBE0-D3(BJ)": 1.63, "r²SCAN-D4": 1.81, "B2GP-PLYP-D3(BJ)": 2.94, "CCSD(T)": 2.09}, "agreement": "They agree on its sign, and span 1.39 eV (90% of ωB97M-V's).", "of_which_eV": {"zero-point": -0.25, "spin–orbit": 0.0}, "dissociation_energy_of_CoMe(CO)3⁻_into_these_in_ωB97M-V_eV": 3.02}, {"ion pair": "e⁻ + CoMe(CO)3 → Co(CO)3⁺ + CH3⁻ + e⁻", "eV": {"ωB97M-V": 8.41, "PBE0-D3(BJ)": 8.85, "r²SCAN-D4": 9.62, "B2GP-PLYP-D3(BJ)": 9.93, "CCSD(T)": 9.39}, "agreement": "They agree on its sign, and span 1.52 eV (18% of ωB97M-V's).", "of_which_eV": {"zero-point": -0.27, "spin–orbit": 0.0}}]}, {"parts": [{"species": "CoMe(CO)2", "name": "dicarbonyl(methyl)cobalt", "spins": {"CoMe(CO)2": "triplet", "CoMe(CO)2⁺": "doublet", "CoMe(CO)2⁻": "doublet"}, "in_ωB97M-V_eV": {"adiabatic ionisation energy": 7.52, "adiabatic electron affinity": 1.09}}, {"species": "CO", "name": "carbon monoxide", "spins": {"CO": "singlet", "CO⁺": "doublet"}, "in_ωB97M-V_eV": {"adiabatic ionisation energy": 14.21}, "notes": ["No form of CO⁻ was found that holds its electron and lies less than 1 eV above CO, in ωB97X-D3(BJ) and without zero-point energy."]}], "thresholds": [{"bond dissociation energy at 0 K": "CoMe(CO)3 → CoMe(CO)2 + CO", "eV": {"ωB97M-V": 0.78, "PBE0-D3(BJ)": 1.06, "r²SCAN-D4": 1.64, "B2GP-PLYP-D3(BJ)": 2.28, "CCSD(T)": 1.63}, "agreement": "They agree on its sign, and span 1.50 eV (192% of ωB97M-V's).", "of_which_eV": {"zero-point": -0.18, "spin–orbit": 0.0}}, {"dissociative ionisation": "e⁻ + CoMe(CO)3 → CoMe(CO)2⁺ + CO + 2 e⁻", "eV": {"ωB97M-V": 8.3, "PBE0-D3(BJ)": 8.72, "r²SCAN-D4": 9.35, "B2GP-PLYP-D3(BJ)": 9.96, "CCSD(T)": 9.14}, "agreement": "They agree on its sign, and span 1.66 eV (20% of ωB97M-V's).", "of_which_eV": {"zero-point": -0.14, "spin–orbit": 0.0}, "dissociation_energy_of_CoMe(CO)3⁺_into_these_in_ωB97M-V_eV": 1.25}, {"dissociative ionisation": "e⁻ + CoMe(CO)3 → CoMe(CO)2 + CO⁺ + 2 e⁻", "eV": {"ωB97M-V": 14.99, "PBE0-D3(BJ)": 15.04, "r²SCAN-D4": 15.47, "B2GP-PLYP-D3(BJ)": 16.3, "CCSD(T)": 15.62}, "agreement": "They agree on its sign, and span 1.31 eV (9% of ωB97M-V's).", "of_which_eV": {"zero-point": -0.18, "spin–orbit": 0.0}, "dissociation_energy_of_CoMe(CO)3⁺_into_these_in_ωB97M-V_eV": 7.94}, {"dissociative attachment": "e⁻ + CoMe(CO)3 → CoMe(CO)2⁻ + CO", "eV": {"ωB97M-V": -0.31, "PBE0-D3(BJ)": -0.23, "r²SCAN-D4": -0.06, "B2GP-PLYP-D3(BJ)": 1.27, "CCSD(T)": 0.05}, "agreement": "They disagree on its sign, and span 1.58 eV (510% of ωB97M-V's).", "of_which_eV": {"zero-point": -0.22, "spin–orbit": 0.0}, "dissociation_energy_of_CoMe(CO)3⁻_into_these_in_ωB97M-V_eV": 1.16}, {"ion pair": "e⁻ + CoMe(CO)3 → CoMe(CO)2⁻ + CO⁺ + e⁻", "eV": {"ωB97M-V": 13.9, "PBE0-D3(BJ)": 13.75, "r²SCAN-D4": 13.77, "B2GP-PLYP-D3(BJ)": 15.3, "CCSD(T)": 14.05}, "agreement": "They agree on its sign, and span 1.55 eV (11% of ωB97M-V's).", "of_which_eV": {"zero-point": -0.21, "spin–orbit": 0.0}}]}], "notes": ["In ωB97M-V the lowest dissociative ionisation here is e⁻ + CoMe(CO)3 → CoMe(CO)2⁺ + CO + 2 e⁻, at 8.30 eV. Another is lower in B2GP-PLYP-D3(BJ).", "In ωB97M-V the lowest dissociative attachment here is e⁻ + CoMe(CO)3 → CoMe(CO)2⁻ + CO, at -0.31 eV. Another is lower in r²SCAN-D4, B2GP-PLYP-D3(BJ) and CCSD(T)."]}, "structures": [{"species": "CoMe(CO)3", "spin": "singlet", "spins_relaxed": ["singlet", "triplet"], "electronic_energies_of_other_low_spins_over_this_one_eV": {"triplet": {"ωB97M-V": 0.02, "PBE0-D3(BJ)": 0.11, "r²SCAN-D4": 0.47, "B2GP-PLYP-D3(BJ)": 1.19}}, "in_ωB97X-D3(BJ)": {"parts": [{"part": "Co", "count": 1, "Hirshfeld_charge_e": 0.0}, {"part": "Me", "count": 1, "distances_Å": {"Co–C": 1.993}, "Hirshfeld_charge_e": -0.12}, {"part": "CO", "count": 1, "distances_Å": {"Co–C": 1.779}, "Hirshfeld_charge_e": 0.01}, {"part": "CO", "count": 2, "distances_Å": {"Co–C": 1.787}, "Hirshfeld_charge_e": 0.05}], "angles_degrees": {"C–Co–C": [84, 85, 96, 159, 175]}, "zero_point_energy_eV": 1.673, "atoms_Å": "Co 0.000 0.000 0.000; C 0.905 -0.713 -1.626; H 0.715 0.113 -2.328; H 1.985 -0.854 -1.558; H 0.483 -1.623 -2.056; C -0.842 0.757 1.372; O -1.378 1.243 2.248; C 1.648 0.481 0.496; O 2.716 0.711 0.803; C -1.354 -1.056 -0.500; O -2.161 -1.787 -0.817"}}, {"species": "CoMe(CO)3⁺", "spin": "doublet", "⟨S²⟩_in_ωB97M-V": 0.78, "spins_relaxed": ["doublet", "quartet"], "electronic_energies_of_other_low_spins_over_this_one_eV": {"quartet": {"ωB97M-V": 0.43, "PBE0-D3(BJ)": 0.49, "r²SCAN-D4": 0.67, "B2GP-PLYP-D3(BJ)": 1.09}}, "starts_relaxed": {"by the learned potential": 36, "by DFT": 5}, "in_ωB97X-D3(BJ)": {"parts": [{"part": "Co", "count": 1, "Hirshfeld_charge_e": 0.28, "Hirshfeld_spin": 1.13}, {"part": "Me", "count": 1, "distances_Å": {"Co–C": 1.995}, "Hirshfeld_charge_e": 0.03, "Hirshfeld_spin": -0.1}, {"part": "CO", "count": 1, "distances_Å": {"Co–C": 1.946}, "Hirshfeld_charge_e": 0.22, "Hirshfeld_spin": -0.01}, {"part": "CO", "count": 1, "distances_Å": {"Co–C": 1.875}, "Hirshfeld_charge_e": 0.23, "Hirshfeld_spin": -0.01}, {"part": "CO", "count": 1, "distances_Å": {"Co–C": 1.888}, "Hirshfeld_charge_e": 0.23, "Hirshfeld_spin": -0.01}], "angles_degrees": {"C–Co–C": [83, 84, 97, 166, 179]}, "zero_point_energy_eV": 1.671, "atoms_Å": "Co 0.000 0.000 0.000; C 0.919 -0.744 -1.607; H 0.539 -0.168 -2.456; H 2.003 -0.661 -1.576; H 0.656 -1.795 -1.731; C -0.916 0.762 1.539; O -1.438 1.203 2.423; C 1.693 0.713 0.376; O 2.718 1.122 0.562; C -1.494 -0.887 -0.739; O -2.348 -1.426 -1.220"}}, {"species": "CoMe(CO)3⁻", "spin": "doublet", "⟨S²⟩_in_ωB97M-V": 0.81, "starts_relaxed": {"by the learned potential": 18, "by DFT": 2}, "in_ωB97X-D3(BJ)": {"parts": [{"part": "Co", "count": 1, "Hirshfeld_charge_e": -0.09, "Hirshfeld_spin": 1.05}, {"part": "Me", "count": 1, "distances_Å": {"Co–C": 2.047}, "Hirshfeld_charge_e": -0.35, "Hirshfeld_spin": 0.03}, {"part": "CO", "count": 1, "distances_Å": {"Co–C": 1.798}, "Hirshfeld_charge_e": -0.15, "Hirshfeld_spin": -0.02}, {"part": "CO", "count": 2, "distances_Å": {"Co–C": 1.785}, "Hirshfeld_charge_e": -0.2, "Hirshfeld_spin": -0.03}], "angles_degrees": {"C–Co–C": [100, 101, 104, 112, 124]}, "zero_point_energy_eV": 1.574, "atoms_Å": "Co 0.000 0.000 0.000; C 0.331 0.431 -1.973; H 0.838 1.389 -2.141; H 0.999 -0.355 -2.363; H -0.575 0.414 -2.592; C -1.074 1.327 0.566; O -1.754 2.220 0.829; C 1.445 0.307 1.002; O 2.354 0.544 1.677; C -1.081 -1.406 0.203; O -1.817 -2.285 0.358"}}], "notes_on_the_results": {"doubts": ["ωB97M-V is 0.98 eV from CCSD(T) for e⁻ + CoMe(CO)3 → Co(CO)3⁺ + CH3⁻ + e⁻ (and over 0.35 eV for the vertical ionisation energy, the adiabatic ionisation energy and 9 more thresholds), so the main value is unsure.", "CCSD(T) is unsure, since its triples move it by 1.36 eV for e⁻ + CoMe(CO)3 → Co(CO)3⁺ + CH3 + 2 e⁻ (and over 0.6 eV for the vertical ionisation energy, the adiabatic ionisation energy and 7 more thresholds).", "The double hybrid lies 1.65 eV outside the other functionals' range for e⁻ + CoMe(CO)3 → Co(CO)3⁻ + CH3 (and over 0.6 eV for the vertical electron affinity, the vertical ionisation energy, the adiabatic ionisation energy, the adiabatic electron affinity and 8 more thresholds). Either side may be wrong, as where one determinant describes a species badly.", "The triplet of CoMe(CO)3 lies too close to its singlet to be sure of its spin.", "In the reference determinant of CCSD(T), CoMe(CO)3⁻ is a mixture of spins (⟨S²⟩ is 1.13, against 0.75 for a pure doublet), which makes CCSD(T) and B2GP-PLYP-D3(BJ) less sure.", "In the reference determinant of CCSD(T), Co(CO)3 is a mixture of spins (⟨S²⟩ is 1.08, against 0.75 for a pure doublet), which makes CCSD(T) and B2GP-PLYP-D3(BJ) less sure.", "The quartet of CoMe(CO)2⁺ lies too close to its doublet to be sure of its spin.", "In the reference determinant of CCSD(T), CoMe(CO)2⁺ is a mixture of spins (⟨S²⟩ is 1.10, against 0.75 for a pure doublet), which makes CCSD(T) and B2GP-PLYP-D3(BJ) less sure.", "In ωB97M-V, CoMe(CO)2⁻ is a mixture of spins (⟨S²⟩ is 1.13, against 0.75 for a pure doublet), and no energy is corrected for that.", "In the reference determinant of B2GP-PLYP-D3(BJ), CoMe(CO)3⁻ at the neutral's structure is a mixture of spins (⟨S²⟩ is 1.10, against 0.75 for a pure doublet), which makes B2GP-PLYP-D3(BJ) less sure."]}, "run_times": ["ωB97X-D3(BJ) relaxations of a neutral species, with its vibrations, and its single points in four functionals and with spin–orbit coupling, and its ions at that structure, its Hartree–Fock orbitals and its dipole in small fields, in PySCF, 2 runs (7 to 11 atoms): 992 to 1,402 s each on 8 vCPUs (AMD EPYC).", "CCSD(T) in a quadruple-zeta basis, in PySCF, 12 runs (7 to 11 atoms): 573 to 9,671 s each on 32 vCPUs (AMD EPYC, Intel Xeon).", "search over the ions' shapes, conformers and spins, with the learned potential OrbMol-v2, 4 runs (4 to 11 atoms): 24 to 74 s each on 4 vCPUs (AMD EPYC, Intel Xeon).", "ωB97X-D3(BJ) relaxations of a cation, with its vibrations, and its single points in four functionals and with spin–orbit coupling, in PySCF, 2 runs (7 to 11 atoms): 854 to 1,519 s each on 8 vCPUs (AMD EPYC).", "ωB97X-D3(BJ) relaxations of an anion, with its vibrations, and its single points in four functionals and with spin–orbit coupling, in PySCF, 2 runs (7 to 11 atoms): 1,098 to 1,774 s each on 8 vCPUs (AMD EPYC).", "ωB97X-D3(BJ) relaxations of a neutral species, with its vibrations, and its single points in four functionals and with spin–orbit coupling, and its ions at that structure, its Hartree–Fock orbitals and its dipole in small fields, in PySCF, 3 runs (2 to 9 atoms): 21 to 2,726 s each on 4 vCPUs (AMD EPYC).", "CCSD(T) in a quadruple-zeta basis, in PySCF, 5 runs (2 to 4 atoms): 7 to 14 s each on 4 vCPUs (AMD EPYC).", "ωB97X-D3(BJ) relaxations of a cation, with its vibrations, and its single points in four functionals and with spin–orbit coupling, in PySCF, 3 runs (2 to 9 atoms): 17 to 1,292 s each on 4 vCPUs (AMD EPYC).", "ωB97X-D3(BJ) relaxations of an anion, with its vibrations, and its single points in four functionals and with spin–orbit coupling, in PySCF, 2 runs (4 to 9 atoms): 29 to 2,112 s each on 4 vCPUs (AMD EPYC).", "search over shapes, conformers and spins, with the learned potential OrbMol-v2 (9 atoms): 36 s on 4 vCPUs (AMD EPYC).", "CCSD(T) in a quadruple-zeta basis, in PySCF, 6 runs (9 atoms): 1,992 to 3,139 s each on 16 vCPUs (AMD EPYC).", "ωB97X-D3(BJ) relaxations of an anion, in PySCF (2 atoms): 14 s on 4 vCPUs (AMD EPYC)."]}